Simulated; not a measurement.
{"formula": "Zr2Pt2GaSb", "space_group": "I-42d", "property": "point defect", "of": {"defect": "Sb vacancy"}, "method": {"name": "HSE06 supercell at one k-point, with the atoms held where r²SCAN left them after a search in PBEsol, and corrected for its size", "program": "VASP 6.6.1, with our DFT code for the band gap and the permittivities, and pydefect 0.10.1 for the correction"}, "notes": ["Each charge's spin was chosen at a k-point that splits degenerate levels, and in PBEsol unless another came close there, so a higher one may be the true one.", "The remaining notes are on the crystal's structure and ground state.", "In an intermetallic compound, boride, carbide or silicide of a transition metal, the gap in r²SCAN can be too wide as well as too narrow.", "With spin–orbit coupling a gap in r²SCAN is usually too narrow, so it needn't be nearer the real one than the gap without."], "caution": "Some of these results are doubtful; see the notes after them.", "structure": {"cell": {"a": 6.292, "c": 12.567}, "sites": [["Zr", "8c", 0, 0, 0.2446], ["Pt", "8d", 0.2443, 0.25, 0.125], ["Ga", "4a", 0, 0, 0], ["Sb", "4b", 0, 0, 0.5]], "relaxed_in": "r²SCAN", "starting_structure": "a calculated one from the Open Quantum Materials Database"}, "values": {"host_band_gap_eV": 1.4, "stable_charges": [1, 0, -1, -2, -3], "transition_levels": [{"charges": "+1/0", "above_valence_band_eV": 0.63, "below_conduction_band_eV": 0.77}, {"charges": "0/-1", "above_valence_band_eV": 0.84, "below_conduction_band_eV": 0.56}, {"charges": "-1/-2", "above_valence_band_eV": 0.99, "below_conduction_band_eV": 0.41}, {"charges": "-2/-3", "above_valence_band_eV": 1.3, "below_conduction_band_eV": 0.11}]}, "ground_state": {"method": "r²SCAN", "program": "our DFT code", "energy_above_hull_meV_per_atom": 0, "magnetic_order": "none"}, "notes_on_the_results": {"notes": ["Charges from +3 to −3 were calculated, in a supercell of 60 atoms whose images lie 11.8 Å apart. There, at one mean-value k-point, away from Γ, VASP relaxed 17 defect structures with PBEsol, and then, with r²SCAN, the best at each charge that the defect held. A relaxation stops, often at its first step in the second functional, once it is predicted to gain under 4 meV more in the first or 8 meV in the second, and that gain is counted. One that runs out of steps may have up to 50 meV left. The size correction (after Kumagai and Oba) uses a static permittivity of 20.", "VASP then ran HSE06 on five of the defect's structures and on the perfect cell, with the atoms held. Those are the states that were stable in r²SCAN or might become so, and the hybrid hasn't tested any other charge. The valence-band top is the perfect cell's highest level, moved by r²SCAN's step from its k-point to the true top, and the gap of 1.4 eV is HSE06's by our DFT code. These values leave out spin–orbit coupling, which narrows the ground state's gap by 0.13 eV.", "As the Fermi level rises through the gap, the defect's charge goes from +1 to 0, then −1, then −2, then −3. (+1/0) lies 0.63 eV above the valence-band top and 0.77 eV below the conduction-band bottom. (0/−1) lies 0.84 eV above the valence-band top and 0.56 eV below the conduction-band bottom. (−1/−2) lies 0.99 eV above the valence-band top and 0.41 eV below the conduction-band bottom. (−2/−3) lies 1.30 eV above the valence-band top and 0.11 eV below the conduction-band bottom.", "Counting from the valence-band top, the study from r²SCAN's energies, in the same gap, has (+1/0) at 0.60 eV; (0/−1) at 0.81 eV; (−1/−2) at 1.02 eV; (−2/−3) at 1.26 eV. Not all of that study's levels are settled.", "At a charge of +1, its 4 nearest Pt (at first 2.74 Å away) move by under 0.05 Å on average, and its 6 nearest Zr (at first 3.15 to 3.21 Å away) move by under 0.05 Å on average. At a charge of 0, with one unpaired electron and 57% of the atoms' spin on six Zr, its 4 nearest Pt (at first 2.74 Å away) move by under 0.05 Å on average, and its 6 nearest Zr (at first 3.15 to 3.21 Å away) move about 0.05 Å inwards. At a charge of −1, its 4 nearest Pt (at first 2.74 Å away) move by under 0.05 Å on average, and its 6 nearest Zr (at first 3.15 to 3.21 Å away) move about 0.05 Å inwards. At a charge of −2, with three unpaired electrons, its 4 nearest Pt (at first 2.74 Å away) move about 0.05 Å outwards, and its 6 nearest Zr (at first 3.15 to 3.21 Å away) move about 0.1 Å inwards. At a charge of −3, with two unpaired electrons, its 4 nearest Pt (at first 2.74 Å away) move about 0.05 Å outwards, and its 6 nearest Zr (at first 3.15 to 3.21 Å away) move about 0.1 Å inwards.", "This method has missed carriers that trap themselves on low-spin Co in its oxides, so it may miss one on Pt here, and a level near a band edge may in truth be deeper. That near the conduction-band bottom, and at so high a charge, (−2/−3) may not lie in the gap at all, given the error of the correction for the cell's size.", "In r²SCAN another spin lay about as low at a charge of −1 and −2. The hybrid wasn't run with that spin, so such a charge may be more stable than it seems here.", "The charges 0 and −1 are stable by 0.10 eV at most, which is within this method's error, so they may not all be stable."], "on_the_method": {"known_error": "This sort of defect wasn't checked systematically, but donors' levels deeper than 0.1 eV were 0.3 eV from measured ones on average, and anion vacancies' 0.5 eV."}}, "run_times": {"this_property": ["Our DFT code, r²SCAN single point (12 atoms, 36 k-points): 10 s on 4 vCPUs (AMD EPYC).", "Our DFT code, HSE06 single point with band energies (12 atoms, 75 k-points, bands at 2 k-points): 2.3 min on 16 vCPUs (AMD EPYC).", "Our DFT code, r²SCAN single point with band energies (12 atoms, 75 k-points, bands at 4 k-points): 13 s on 4 vCPUs (AMD EPYC).", "Our DFT code, r²SCAN DFPT Γ-point phonons, permittivity and Born charges with their ground state (12 atoms, 5×5×5 k-mesh, further k-points of its own for the field's response): 69 s on 16 vCPUs (AMD EPYC).", "pydefect, finite-size charge corrections, 25 runs: 2 to 4 s each on 4 vCPUs (AMD EPYC), summing to 61 s.", "Its runs, timed or not, include those on the perfect crystal, and the semilocal search for the defect's structures."]}}